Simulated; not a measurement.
{"formula": "LaScGa", "space_group": "Cmcm", "property": "a calculation that gave no result", "of": {"calculation": "magnetocrystalline anisotropy", "settings": {"functional": "r2SCAN", "self-consistent": false}}, "method": {"name": "magnetocrystalline anisotropy, for the crystal as relaxed in r²SCAN", "program": "dft"}, "notes": ["The remaining notes are on the crystal's structure and ground state.", "r²SCAN can give a metal moments that are too large, or that the real one lacks, and can choose the wrong order."], "caution": "The crystal's structure or ground state is in some doubt; see the notes after the results.", "structure": {"cell": {"a": 4.214, "b": 11.859, "c": 6.534}, "sites": [["La", "4c", 0, 0.2898, 0.25], ["Sc", "4a", 0, 0, 0], ["Ga", "4c", 0, 0.5884, 0.25]], "relaxed_in": "r²SCAN", "starting_structure": "a calculated one from the Alexandria database"}, "ground_state": {"method": "r²SCAN", "program": "dft", "energy_above_hull_meV_per_atom": 64, "magnetic_order": "ferromagnetic", "kind_of_order_is_decided_in_this_method": false}, "notes_on_the_results": {"notes": ["The anisotropy is not settled, since the spins' response to spin–orbit coupling could not be solved.", "The remaining notes are on the crystal's structure and ground state.", "The crystal lies 64 meV per atom above another structure of this formula, one from Alexandria in space group P4/nmm.", "The magnetic order is undecided, since the lowest states are too close to rank with confidence."]}, "run_times": {"this_calculation": ["r²SCAN single point with force-theorem magnetic anisotropy, stopped by an error (6 atoms, 300 k-points, spin-polarised): 35 s on 16 vCPUs (Intel Xeon)."]}}